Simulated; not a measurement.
{"material": "amorphous SiO₂/largely crystalline HfO₂ with an oxide layer of 50% Mg and 50% Sc, at 10.9×10¹⁴ cations/cm²", "family": "thinner and thicker dipole layers between amorphous silica and largely crystalline hafnia", "design": {"dopant": "Sc", "codopant": "Mg", "share": 50, "cations": 12}, "added_cations_1e14_per_cm2": {"Mg": 5.44, "Sc": 5.44}, "method": "Learned potentials made this structure. NEP89 quenched the two films, and PET-MAD relaxed them, and then, with every mass set to 25 u, melted the middle of the stack at 5000 K, held it at 3200 K for 4.5 ps, cooled it to 1400 K in 9 ps and then to 100 K, and relaxed it. r²SCAN at 500 eV (PAW, Γ point, dipole correction) then relaxed it for up to 12 steps, towards 0.12 eV/Å. Atoms tagged 0 stayed where the potentials put them, and those tagged 2 moved as one body. The undoped stacks' and crystalline oxides' values were calculated beforehand in the DFT code, with the same PAW files. A threshold shift is the vacuum step of a blank, which is the same stack with a layer of HfO₂, less this stack's. The blank's layer has as many cations as this one. What HSE06 adds to the blank is taken from a blank with eight. No cell was tested for whether bonds still join the silica to the hafnia.", "check_against_measurements": "At this dose the method failed its check. With La, Al and Y, mean shifts from the blank were 0.37 V off, where predicting no shift gives 0.29, though the three came out in the measured order. From the stack with no layer, which wasn't the check's zero, they were 0.20 V off. The measured values were interpolated or scaled from other doses, and the other elements and quantities are unchecked at this one. Measured with Mg alone, in other stacks: −0.2 V (Ritzenthaler et al., ICICDT 2015) and −0.5 V (Sato et al., VLSI Symposium 2008), both at unknown doses. Measured with Sc alone, in other stacks: −0.05 V for a whole film of its oxide, with fixed charge taken out (Adachi et al., ECS Transactions 11(4), 157, 2007).", "limits": "There is no silicon channel, gate metal or fixed charge, and the layer was put at the interface by hand. The potentials have no explicit long-range electrostatics. PET-MAD's energies favour large dipoles more than r²SCAN's do, so it probably exaggerates differences between layers. The slab's free faces can set its gap. The melt's height is fixed by an assumed volume for each oxide, which the added thickness mostly repeats.", "note": "This is one small glass. Its step scatters from glass to glass by 0.6 to 1.2 V, depending on the layer, so only the mean of many is a prediction. A state's shares are as the DFT code divides it among the atoms, and another division would give other shares.", "zero_of_the_shifts": "The blank only adds HfO₂ to HfO₂, which should shift nothing, yet its vacuum step lies 0.41 ± 0.05 V from that of the stack with no layer, for an unknown cause. So the zero of these shifts is unsure by about that much, and those from the blank were mostly more negative than the measured ones.", "threshold_shift_of_all_cells_V": {"mean": -0.558, "standard_error": 0.078, "cells": 127, "mean_from_the_stack_with_no_layer": -0.146}, "r2SCAN": {"vacuum_step_hafnia_less_silica_eV": -0.738, "slab_gap_eV": 4.045, "highest_filled_state_shares": {"O": 0.96, "Si": 0.0, "Hf": 0.04, "Sc": 0.0, "Mg": 0.0}, "lowest_empty_state_shares": {"O": 0.35, "Si": 0.01, "Hf": 0.26, "Sc": 0.37, "Mg": 0.01}, "threshold_shift_V": 0.644, "largest_force_left_eV_per_angstrom": 0.078, "dopants": {"Mg": {"effective_coordination_number": 4.48, "oxygen_bond_angstrom": 2.037, "share_of_its_oxygens_on_Si": 0.46, "share_of_its_oxygens_on_Hf": 0.46}, "Sc": {"effective_coordination_number": 4.88, "oxygen_bond_angstrom": 2.082, "share_of_its_oxygens_on_Si": 0.36, "share_of_its_oxygens_on_Hf": 0.6}}, "Si_O_Si_bridges": 41, "oxygens_on_one_Si": 14, "O_O_bonds": 0}, "HSE06_on_that_structure": {"vacuum_step_hafnia_less_silica_eV": -0.839, "slab_gap_eV": 5.217}, "structure_from_the_learned_potentials": {"cell_angstrom": [10.5, 10.5, 29.0], "elements": "O O O O Si O O Si O O O Si O O Si O O Si O O O O O O O O O O Si O Si O Si O O Si O Si O O O O Si O Si O O Si O O Si Si Si O O Si O O O O O Si Si O Si Si O Si Si Si O O O O O O O O O O O Hf Hf O Hf Hf O O O O O O O O O O O O O Hf O Hf O Hf O O O Hf O O O O Hf O O O O O Hf O Hf O Hf Hf Hf Hf Hf Hf Hf Hf O O O Hf Hf O O Hf O O O Hf O Hf O O O Sc O Mg Sc Sc Sc Mg Mg O O O Sc O O O O Mg Sc Mg O Mg O O O", "tags": "101111010100111100110011010010011000100010010101010101110000000101001001112111112221212111222121222222121211122211112212112111112122122222221112111111111111111111111111111", "positions_angstrom": [[0.998, 2.034, 9.754], [8.316, 8.392, 5.422], [3.432, 3.616, 11.667], [6.204, 7.484, 13.74], [4.094, 2.692, 15.539], [0.334, 5.938, 12.371], [6.318, 6.711, 5.244], [4.155, 2.145, 11.597], [1.421, 1.264, 5.497], [6.534, 0.42, 10.303], [6.534, 1.057, 5.922], [5.37, 5.598, 5.935], [4.025, 9.9, 10.073], [3.426, 7.528, 9.099], [7.965, 10.427, 10.848], [0.078, 2.847, 12.079], [9.181, 1.003, 5.564], [1.27, 0.757, 8.794], [7.878, 2.017, 13.777], [9.124, 1.11, 10.743], [0.269, 9.429, 5.698], [5.67, 9.144, 5.73], [10.331, 8.203, 11.195], [4.011, 5.143, 9.671], [2.613, 5.385, 7.538], [8.359, 6.912, 12.432], [7.86, 4.992, 8.1], [8.038, 2.604, 7.28], [4.217, 5.073, 11.3], [3.978, 0.631, 5.698], [2.709, 4.539, 6.154], [9.242, 6.123, 10.094], [3.694, 8.393, 10.458], [3.137, 3.019, 6.451], [5.168, 0.045, 7.996], [8.206, 8.943, 8.322], [1.148, 9.961, 9.753], [0.126, 0.5, 6.081], [1.202, 4.577, 5.562], [2.591, 0.856, 7.867], [3.202, 1.071, 12.265], [9.595, 8.329, 7.744], [6.825, 8.054, 6.005], [5.765, 5.254, 11.561], [2.78, 1.459, 6.366], [4.497, 1.889, 10.015], [8.992, 4.563, 5.76], [9.722, 6.746, 11.525], [10.44, 6.802, 5.77], [8.089, 10.001, 12.396], [10.389, 5.257, 6.242], [0.99, 9.307, 11.239], [3.793, 6.082, 8.379], [0.681, 10.285, 12.496], [9.368, 3.569, 9.766], [6.426, 2.711, 13.68], [3.939, 5.173, 5.266], [8.042, 10.459, 7.757], [7.034, 8.044, 7.634], [0.086, 0.824, 7.693], [4.993, 6.322, 7.336], [9.786, 8.22, 6.128], [7.77, 4.099, 6.75], [8.173, 9.061, 9.926], [9.235, 4.966, 8.969], [5.094, 0.456, 9.549], [6.305, 4.276, 6.092], [5.329, 0.082, 6.373], [10.153, 2.43, 10.587], [7.97, 1.132, 6.645], [10.423, 5.112, 7.877], [2.415, 8.524, 11.507], [9.32, 5.288, 14.912], [10.218, 3.402, 20.123], [5.776, 6.865, 23.702], [9.802, 6.881, 20.108], [8.136, 10.092, 15.4], [8.336, 2.198, 19.223], [2.082, 5.056, 18.817], [9.469, 8.39, 17.668], [8.539, 1.614, 21.94], [1.819, 8.61, 23.329], [4.405, 10.362, 22.229], [7.304, 6.398, 16.154], [9.652, 3.364, 22.229], [10.183, 3.425, 15.347], [5.817, 5.108, 21.746], [2.942, 1.646, 15.022], [0.72, 6.208, 16.55], [2.731, 7.003, 15.118], [8.218, 6.86, 23.755], [2.966, 10.361, 23.753], [3.29, 5.112, 21.941], [4.698, 0.09, 20.004], [0.525, 6.863, 23.701], [4.197, 3.233, 20.059], [5.776, 3.361, 23.704], [0.568, 8.61, 21.744], [2.966, 3.361, 23.757], [1.818, 5.111, 23.329], [8.217, 10.361, 23.753], [7.071, 8.61, 23.33], [7.156, 9.866, 19.502], [1.819, 1.609, 23.329], [4.42, 6.896, 20.08], [0.567, 5.112, 21.742], [1.85, 1.642, 18.896], [2.444, 5.037, 16.385], [7.056, 7.46, 18.924], [3.289, 1.613, 21.94], [8.541, 8.611, 21.94], [8.538, 5.112, 21.939], [9.227, 6.634, 16.684], [1.439, 9.855, 15.762], [6.499, 4.262, 13.955], [3.288, 0.126, 17.373], [8.217, 3.363, 23.756], [5.817, 1.603, 21.747], [4.15, 5.119, 19.259], [0.566, 1.602, 21.745], [6.766, 1.169, 19.942], [1.251, 4.541, 14.471], [7.069, 1.61, 23.331], [8.67, 8.476, 19.47], [3.256, 8.854, 16.217], [0.275, 5.178, 19.561], [3.884, 1.575, 18.842], [10.41, 1.476, 19.422], [4.404, 3.362, 22.233], [7.639, 3.697, 18.084], [2.966, 6.861, 23.754], [5.817, 8.609, 21.746], [4.012, 5.782, 17.354], [9.655, 10.362, 22.227], [7.069, 5.111, 23.331], [3.289, 8.611, 21.939], [0.526, 3.363, 23.698], [4.404, 6.863, 22.23], [5.776, 10.362, 23.702], [0.525, 10.362, 23.701], [3.764, 9.309, 14.356], [1.656, 1.271, 16.734], [0.161, 1.602, 14.753], [9.655, 6.862, 22.227], [3.665, 2.757, 17.133], [1.039, 3.344, 16.77], [3.802, 4.183, 15.065], [7.93, 8.79, 13.994], [5.611, 2.126, 15.1], [5.868, 6.628, 17.405], [4.132, 7.452, 13.403], [0.622, 6.479, 14.397], [7.452, 5.838, 14.231], [6.547, 6.976, 11.654], [9.921, 9.716, 16.216], [8.331, 2.996, 16.378], [4.886, 7.917, 11.425], [6.073, 4.813, 18.476], [2.297, 0.219, 13.744], [3.251, 5.946, 12.297], [9.603, 7.887, 14.939], [9.181, 5.071, 18.135], [9.672, 10.282, 20.122], [9.624, 1.153, 13.044], [5.436, 8.593, 19.434], [1.6, 4.312, 12.52], [10.324, 0.798, 17.513], [7.513, 1.358, 15.659], [5.959, 1.944, 18.343], [4.776, 8.363, 17.457], [5.563, 2.251, 12.411]]}, "structure_after_r2SCAN": {"cell_angstrom": [10.5, 10.5, 29.0], "elements": "O O O O Si O O Si O O O Si O O Si O O Si O O O O O O O O O O Si O Si O Si O O Si O Si O O O O Si O Si O O Si O O Si Si Si O O Si O O O O O Si Si O Si Si O Si Si Si O O O O O O O O O O O Hf Hf O Hf Hf O O O O O O O O O O O O O Hf O Hf O Hf O O O Hf O O O O Hf O O O O O Hf O Hf O Hf Hf Hf Hf Hf Hf Hf Hf O O O Hf Hf O O Hf O O O Hf O Hf O O O Sc O Mg Sc Sc Sc Mg Mg O O O Sc O O O O Mg Sc Mg O Mg O O O", "tags": "101111010100111100110011010010011000100010010101010101110000000101001001112111112221212111222121222222121211122211112212112111112122122222221112111111111111111111111111111", "positions_angstrom": [[0.977, 2.014, 9.767], [8.316, 8.392, 5.422], [3.516, 3.576, 11.595], [6.293, 7.351, 13.586], [4.216, 2.471, 15.403], [0.418, 5.828, 12.225], [6.318, 6.711, 5.244], [4.194, 2.091, 11.544], [1.421, 1.264, 5.497], [6.536, 0.341, 10.328], [6.534, 1.057, 5.922], [5.37, 5.598, 5.935], [4.037, 9.869, 10.049], [3.372, 7.51, 9.068], [7.975, 10.359, 10.86], [0.056, 2.787, 12.088], [9.181, 1.003, 5.564], [1.27, 0.757, 8.794], [7.944, 1.779, 13.665], [9.111, 1.06, 10.713], [0.269, 9.429, 5.698], [5.67, 9.144, 5.73], [10.404, 8.125, 11.086], [4.133, 5.134, 9.629], [2.613, 5.385, 7.538], [8.454, 6.84, 12.367], [7.86, 4.992, 8.1], [8.038, 2.604, 7.28], [4.309, 5.027, 11.256], [3.978, 0.631, 5.698], [2.709, 4.539, 6.154], [9.212, 6.141, 10.044], [3.724, 8.359, 10.414], [3.137, 3.019, 6.451], [5.168, 0.045, 7.996], [8.206, 8.943, 8.322], [1.179, 9.924, 9.696], [0.126, 0.5, 6.081], [1.202, 4.577, 5.562], [2.591, 0.856, 7.867], [3.19, 1.035, 12.152], [9.595, 8.329, 7.744], [6.825, 8.054, 6.005], [5.849, 5.219, 11.588], [2.78, 1.459, 6.366], [4.537, 1.864, 9.96], [8.992, 4.563, 5.76], [9.803, 6.686, 11.458], [10.44, 6.802, 5.77], [8.155, 9.864, 12.372], [10.389, 5.257, 6.242], [1.035, 9.242, 11.162], [3.793, 6.082, 8.379], [0.703, 10.197, 12.413], [9.371, 3.573, 9.781], [6.515, 2.502, 13.608], [3.939, 5.173, 5.266], [8.042, 10.459, 7.757], [7.034, 8.044, 7.634], [0.086, 0.824, 7.693], [4.993, 6.322, 7.336], [9.786, 8.22, 6.128], [7.77, 4.099, 6.75], [8.178, 9.008, 9.92], [9.235, 4.966, 8.969], [5.118, 0.42, 9.546], [6.305, 4.276, 6.092], [5.329, 0.082, 6.373], [10.119, 2.398, 10.594], [7.97, 1.132, 6.645], [10.423, 5.112, 7.877], [2.466, 8.496, 11.48], [9.425, 5.09, 14.729], [10.406, 3.075, 19.871], [6.026, 6.494, 23.448], [10.024, 6.519, 19.863], [8.282, 9.87, 15.322], [8.518, 1.862, 19.013], [2.292, 4.738, 18.576], [9.704, 8.111, 17.484], [8.788, 1.242, 21.685], [2.068, 8.239, 23.074], [4.655, 9.99, 21.975], [7.452, 6.359, 15.844], [9.902, 2.992, 21.974], [10.336, 3.23, 15.135], [6.067, 4.737, 21.492], [3.073, 1.425, 14.892], [0.848, 5.962, 16.383], [2.862, 6.844, 14.964], [8.468, 6.488, 23.5], [3.216, 9.99, 23.498], [3.539, 4.74, 21.686], [4.912, -0.257, 19.749], [0.775, 6.492, 23.446], [4.464, 2.896, 19.822], [6.026, 2.99, 23.449], [0.818, 8.238, 21.489], [3.216, 2.99, 23.502], [2.068, 4.74, 23.074], [8.467, 9.989, 23.498], [7.32, 8.239, 23.075], [7.383, 9.518, 19.287], [2.068, 1.238, 23.074], [4.674, 6.535, 19.82], [0.816, 4.74, 21.488], [2.025, 1.362, 18.693], [2.583, 4.809, 16.221], [7.298, 7.125, 18.626], [3.539, 1.241, 21.685], [8.79, 8.239, 21.685], [8.788, 4.741, 21.684], [9.338, 6.384, 16.503], [1.594, 9.638, 15.564], [6.606, 4.038, 13.941], [3.46, -0.104, 17.156], [8.467, 2.991, 23.502], [6.066, 1.232, 21.492], [4.366, 4.778, 18.986], [0.816, 1.231, 21.49], [6.946, 0.814, 19.664], [1.387, 4.382, 14.312], [7.319, 1.238, 23.076], [8.895, 8.135, 19.266], [3.423, 8.651, 16.036], [0.469, 4.835, 19.285], [4.064, 1.252, 18.628], [10.595, 1.141, 19.222], [4.653, 2.991, 21.978], [7.834, 3.375, 17.884], [3.216, 6.49, 23.499], [6.067, 8.238, 21.492], [4.186, 5.544, 17.122], [9.905, 9.991, 21.973], [7.319, 4.74, 23.076], [3.539, 8.24, 21.685], [0.776, 2.992, 23.444], [4.654, 6.492, 21.975], [6.026, 9.991, 23.448], [0.775, 9.99, 23.446], [3.916, 9.164, 14.195], [1.783, 1.052, 16.557], [0.32, 1.392, 14.607], [9.905, 6.491, 21.973], [3.821, 2.556, 17.0], [1.165, 3.114, 16.585], [3.909, 3.936, 14.879], [8.03, 8.562, 13.945], [5.715, 1.872, 14.994], [6.031, 6.352, 17.13], [4.27, 7.326, 13.291], [0.796, 6.339, 14.274], [7.566, 5.63, 13.988], [6.649, 6.959, 11.514], [10.093, 9.448, 16.048], [8.514, 2.733, 16.177], [4.956, 7.838, 11.288], [6.258, 4.507, 18.148], [2.374, 0.043, 13.614], [3.293, 5.899, 12.187], [9.802, 7.703, 14.781], [9.332, 4.773, 17.898], [9.913, 9.913, 19.88], [9.672, 0.956, 12.99], [5.669, 8.253, 19.187], [1.669, 4.202, 12.373], [10.476, 0.522, 17.321], [7.579, 1.101, 15.578], [6.162, 1.578, 18.041], [4.956, 8.112, 17.241], [5.604, 2.134, 12.342]]}, "run_times": ["melt and quench of 2 cells with the learned potential PET-MAD, 64 runs (171 atoms): 2,186 to 6,576 s each on 4 vCPUs (AMD EPYC, Intel Xeon).", "r²SCAN relaxation, 127 runs (171 atoms): 106 to 808 s each on 16 vCPUs (AMD EPYC, Intel Xeon).", "HSE06 single point, 4 runs (171 atoms): 643 to 748 s each on 16 vCPUs (AMD EPYC)."]}